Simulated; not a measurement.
{"formula": "Ni8Pt2Zn", "space_group": "C2/m", "property": "electric field gradients and quadrupole couplings", "method": {"name": "r²SCAN", "program": "our DFT code", "known_error": "These runs use our DFT code's usual PAW data, as the ground state did."}, "notes": ["The gradients are for atoms at rest. Vzz is the tensor's principal value of largest size. A coupling is the size of eQVzz/h, for the isotope's tabulated quadrupole moment Q (Stone, IAEA, INDC(NDS)-0833, 2021). A site's number counts its element's sites in the structure's order.", "Spin–orbit coupling is left out, which can move the gradients at and beside Pt. In our tests it moved some heavy elements' by next to nothing, and Bi's in Bi₂Se₃ by over half.", "We haven't compared a gradient at Pt with measurement, so the known error doesn't cover it.", "The gradients are those of the magnetic state, whose order, uneven filling of the orbitals or slight distortion can give a site a gradient or an asymmetry that the structure's symmetry forbids. Where it makes a site's atoms differ, the largest is given. An NQR line leaves out the hyperfine field of that order, which would split it.", "The remaining notes are on the crystal's structure and ground state.", "r²SCAN can give a metal moments that are too large, or that the real one lacks, and can choose the wrong order."], "caution": "Some of these results are doubtful; see the notes after them.", "structure": {"cell": {"a": 12.955, "b": 3.62, "c": 5.712, "beta": 106.12}, "sites": [["Ni", "4i", 0.0862, 0, 0.4525], ["Ni", "4i", 0.1768, 0, 0.9102], ["Ni", "4i", 0.3669, 0, 0.8238], ["Ni", "4i", 0.458, 0, 0.2746], ["Pt", "4i", 0.2764, 0, 0.353], ["Zn", "2a", 0, 0, 0]], "relaxed_in": "r²SCAN", "starting_structure": "a calculated one from the Alexandria database"}, "values": {"sites": {"Ni1": {"Vzz_1e21_V_per_m2": 2.32, "asymmetry": 0.78, "isotope": "61Ni", "quadrupole_coupling_size_MHz": 9.09, "highest_NQR_line_MHz": 4.98}, "Ni2": {"Vzz_1e21_V_per_m2": -0.74, "asymmetry": 0.19, "isotope": "61Ni", "quadrupole_coupling_size_MHz": 2.91, "highest_NQR_line_MHz": 1.46}, "Ni3": {"Vzz_1e21_V_per_m2": 2.37, "asymmetry": 0.41, "isotope": "61Ni", "quadrupole_coupling_size_MHz": 9.3, "highest_NQR_line_MHz": 4.77}, "Ni4": {"Vzz_1e21_V_per_m2": 1.59, "asymmetry": 0.04, "isotope": "61Ni", "quadrupole_coupling_size_MHz": 6.22, "highest_NQR_line_MHz": 3.11}, "Pt": {"Vzz_1e21_V_per_m2": 4.29, "asymmetry": 0.99}, "Zn": {"Vzz_1e21_V_per_m2": -0.52, "asymmetry": 0.94, "isotope": "67Zn", "quadrupole_coupling_size_MHz": 1.53, "highest_NQR_line_MHz": 0.408}}}, "ground_state": {"method": "r²SCAN", "program": "our DFT code", "energy_above_hull_meV_per_atom": 62, "magnetic_order": "ferromagnetic"}, "notes_on_the_results": {"notes": ["By Löwdin's projections in our DFT code, Pt's d orbitals hold 9.05 electrons, and dxy + dx²−y² − (dxz + dyz)/2 − dz² is +0.01, with z along the axis of Vzz. These counts move charge from anions to cations, so they compare only between sites with like neighbours, and to about 0.03 electron. A positive imbalance makes Vzz more positive, but uneven p orbitals, which aren't counted, often outweigh it.", "The gradient at Pt is what is left of large parts that cancel.", "The gradient at Ni1, Ni2, Ni3 and Ni4 is less sure than the known error says. In our repeats of gradients over 0.3 × 10²¹ V/m² that passed our other checks, our DFT code's and VASP's sizes differed by over a quarter at 17 of 48 sites of Ni, against 4% of the sites of most other elements.", "At Ni1, Ni2, Ni3, Ni4 and Zn, a coarser mesh of k-points may change the gradient by up to a quarter, or by 0.04 × 10²¹ V/m² where it is small.", "Where the asymmetry is near 1, Vzz's sign and axis say little."]}, "run_times": {"this_property": ["Our DFT code, r²SCAN single point with electric field gradients (11 atoms, 1,440 k-points, spin-polarised): 4.3 min on 16 vCPUs (Intel Xeon).", "Our DFT code, r²SCAN single point with electric field gradients on a coarser k-mesh as a check (11 atoms, 800 k-points, spin-polarised): 2.3 min on 16 vCPUs (Intel Xeon).", "Our DFT code, r²SCAN single point (11 atoms, 768 k-points, spin-polarised): 3.2 min on 16 vCPUs (Intel Xeon).", "Together these used 2.6 vCPU-hours."]}}